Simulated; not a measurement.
{"formula": "K5AmO5", "space_group": "C2/m", "property": "orbital make-up of the electronic states", "method": {"name": "r²SCAN, with Löwdin's projections of the states", "program": "our DFT code", "known_error": "In our tests on 61 crystals, our DFT code and VASP agreed within 0.05 eV on a centre and 1 point on a share nine times in ten, but another choice of orbitals often changes a share by 10 to 60% of itself, and typically moves a centre by 0.1 eV, or by 0.3 for an early metal's d and 0.7 for a metal's p."}, "notes": ["Our DFT code projects the states on free atoms' orbitals, made orthogonal by Löwdin's method, and our own script averages over energy, so counts and shares are approximate.", "A shell's centre is the mean energy of the middle 80% of its filled states, over all its element's atoms, and its marks are the means around their 10% and 90% points. Its count includes its share of the bonds, so a formally empty shell has one too.", "What a shell has below the lowest energy that is counted, as in the 2s bands of N, O and F, is left out, so its count can be short.", "Energies are from the valence-band top, and states are counted down to −12 eV, or −17 for K 3p. A shell may have gaps between its marks, so its centre is a mean and needn't be a level. Weight in a distant band can pull a mark far out, and the centre too.", "In reality the 5f states of Am are much changed by spin–orbit coupling and by correlation, which are left out, so their figures are only a rough guide.", "The shares of the highest filled and the lowest empty state are means over any states that are degenerate with them. Those within 0.3 eV can differ, since a flatter band nearby can outweigh that state.", "The rest of the states lies in shells that aren't named, such as most elements' outer s, or in no orbital, as between the atoms. Most metals' empty p shells aren't projected on, so their neighbours' counts and shares take in part of that weight.", "The d shell of Am is wide enough to take in part of the neighbours' states, so its weight in the filled states can be too high.", "The remaining notes are on the crystal's structure and ground state.", "Nearly all the compounds of Am from which the hull is built are copies of like elements' compounds, so a missing competing phase is likelier than usual.", "A partly filled 5f shell has several states in r²SCAN, and a calculation can end in one that is up to 0.1 eV per atom above the lowest, with another gap and another ranking of the magnetic orders. In our tests against measurement, r²SCAN bound trivalent americium too weakly, by about 0.8 eV for each Am atom, and tetravalent by 0.4. So it can make americium divalent where it really isn't.", "r²SCAN puts the filled 5f levels of americium too high and the empty ones too low, so the real gap may be much wider than r²SCAN's, as it was by 1.5 to 2 eV in our tests of three dioxides.", "r²SCAN can choose the wrong magnetic order, or give one to a crystal that really has none."], "caution": "The crystal's structure or ground state is in some doubt; see the notes after the results.", "structure": {"cell": {"a": 12.193, "b": 4.999, "c": 7.247, "beta": 109.66}, "sites": [["K", "2a", 0, 0, 0], ["K", "4i", 0.3049, 0, 0.1903], ["K", "4i", 0.3272, 0, 0.6569], ["Am", "2c", 0, 0, 0.5], ["O", "2d", 0, 0.5, 0.5], ["O", "4i", 0.1261, 0, 0.3654], ["O", "4i", 0.1326, 0, 0.7793]], "relaxed_in": "r²SCAN", "starting_structure": "a guess, made by putting other elements into a known structure and scaling its cell"}, "values": {"filled_shells": {"K 3p": {"electrons_per_atom": 5.9, "centre_eV": -13.43, "lower_mark_eV": -14.0, "upper_mark_eV": -13.0}, "Am 6d": {"electrons_per_atom": 1.5, "centre_eV": -2.6, "lower_mark_eV": -3.1, "upper_mark_eV": -1.9}, "Am 5f": {"electrons_per_atom": 5.8, "centre_eV": -1.34, "lower_mark_eV": -2.5, "upper_mark_eV": -0.2}, "O 2p": {"electrons_per_atom": 5.0, "centre_eV": -1.92, "lower_mark_eV": -3.0, "upper_mark_eV": -0.8}}, "shares_within_0.3_eV_of_the_valence_band_top_percent": {"Am 5f": 51, "O 2p": 45, "the rest": 4}, "shares_within_0.3_eV_of_the_conduction_band_bottom_percent": {"Am 5f": 70, "O 2p": 24, "Am 6d": 1, "the rest": 5}, "shares_of_the_highest_filled_state_percent": {"Am 5f": 54, "O 2p": 42, "the rest": 4}, "shares_of_the_lowest_empty_state_percent": {"Am 5f": 72, "O 2p": 21, "Am 6d": 1, "the rest": 6}}, "ground_state": {"method": "r²SCAN", "program": "our DFT code", "energy_above_hull_meV_per_atom": 13, "magnetic_order": "antiferromagnetic"}, "notes_on_the_results": {"notes": ["The highest energy at which K 3p holds most of the states is −12.82 eV, and the next band begins 9.40 eV above that.", "The remaining notes are on the crystal's structure and ground state.", "The ground state's moments on americium are the spins alone, without the orbital moments that spin–orbit coupling brings. The real moments on americium, and their order, may be quite different, or they may vanish."]}, "run_times": {"this_property": ["Our DFT code, r²SCAN single point with density of states (22 atoms, 80 k-points, 504-point k-mesh for the density of states, spin-polarised): 6.3 min on 16 vCPUs (Intel Xeon)."]}}